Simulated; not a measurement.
{"formula": "Ba2SrWO6", "space_group": "C2/m", "property": "point defect", "of": {"defect": "N on O's site", "site": ["O", "8j", 0.0404, 0.2749, 0.3233]}, "method": {"name": "HSE06 supercell at one k-point, with the atoms held where r²SCAN left them after a search in PBEsol, and corrected for its size", "program": "VASP 6.6.1, with our DFT code for the band gap and the permittivities, and pydefect 0.10.1 for the correction"}, "notes": ["Only the nearest neighbours are listed, so longer bonds may be left out.", "The remaining notes are on the crystal's structure and ground state.", "In a wide-gap oxide of Ti, V, Nb, Ta, Mo or W, the gap in r²SCAN is typically 0 to 15% below the measured edge of absorption, by our tests."], "caution": "Some of these results are doubtful; see the notes after them.", "values": {"host_band_gap_eV": 4.3, "stable_charges": [3, 2, 1, -1], "transition_levels": [{"charges": "+3/+2", "above_valence_band_eV": 0.9, "below_conduction_band_eV": 3.4}, {"charges": "+2/+1", "above_valence_band_eV": 1.85, "below_conduction_band_eV": 2.45}, {"charges": "+1/-1", "above_valence_band_eV": 2.08, "below_conduction_band_eV": 2.22}]}, "structure": {"cell": {"a": 10.444, "b": 6.036, "c": 6.138, "beta": 125.03}, "sites": [["Ba", "4i", 0.2477, 0, 0.7409], ["Sr", "2a", 0, 0, 0], ["W", "2d", 0, 0.5, 0.5], ["O", "4i", 0.2815, 0, 0.2089], ["O", "8j", 0.0404, 0.2749, 0.3233]], "relaxed_in": "r²SCAN", "starting_structure": "a calculated one from the Materials Project"}, "ground_state": {"method": "r²SCAN", "program": "our DFT code", "energy_above_hull_meV_per_atom": 0, "magnetic_order": "none"}, "notes_on_the_results": {"notes": ["Charges from +3 to −1 were calculated, in a supercell of 60 atoms whose images lie 10.4 Å apart. There, at one mean-value k-point, away from Γ, VASP relaxed 17 defect structures with PBEsol, and then, with r²SCAN, the best at each charge that the defect held. A relaxation stops, often at its first step in the second functional, once it is predicted to gain under 4 meV more in the first or 8 meV in the second, and that gain is counted. One that runs out of steps may have up to 50 meV left. The size correction (after Kumagai and Oba) uses a static permittivity of 19 to 31 by axis. Of two sites it is on the one that is lowest at a charge of −1, by 0.01 eV in PBEsol. Its other charges were started only there, and on another site its levels may differ.", "VASP then ran HSE06 on five of the defect's structures and on the perfect cell, with the atoms held. Those are the states that were stable in r²SCAN or might become so, and the hybrid hasn't tested any other charge. The valence-band top is the perfect cell's highest level, moved by r²SCAN's step from its k-point to the true top, and the gap of 4.3 eV is HSE06's by our DFT code. These values leave out spin–orbit coupling, which narrows the ground state's gap by 0.02 eV.", "As the Fermi level rises through the gap, the defect's charge goes from +3 to +2, then +1, then −1. (+3/+2) lies 0.90 eV above the valence-band top and 3.40 eV below the conduction-band bottom. (+2/+1) lies 1.85 eV above the valence-band top and 2.45 eV below the conduction-band bottom. (+1/−1) lies 2.08 eV above the valence-band top and 2.22 eV below the conduction-band bottom. It takes more than one electron at once (negative U), and there the charge 0 lies 0.37 eV higher.", "Counting from the valence-band top, the study from r²SCAN's energies, in the same gap, has (+3/+2) at 0.72 eV; (+2/+1) at 1.81 eV; (+1/−1) at 2.02 eV.", "At a charge of −1, it has 1 W at 1.82 Å, 1 Sr at 2.47 Å and 2 Ba at 2.82 Å, where O had 1 W at 1.93 Å, 1 Sr at 2.43 Å and 2 Ba at 2.76 to 2.81 Å. At a charge of +1, it has 1 O at 1.50 Å, 1 W at 1.94 Å and 1 Sr at 2.57 Å, where O had 1 W at 1.93 Å, 1 Sr at 2.43 Å and 2 Ba at 2.76 to 2.81 Å (of which 2 Ba are now 3.49 to 3.76 Å away), and lies 0.9 Å off the site. At a charge of +2, with one unpaired electron and 63% of the atoms' spin on one N, it has 1 O at 1.36 Å and 1 W at 2.06 Å, where O had 1 W at 1.93 Å, 1 Sr at 2.43 Å and 2 Ba at 2.76 to 2.81 Å (of which 2 Ba are now 3.63 to 3.93 Å away and 1 Sr is now 2.66 Å away), and lies 1.0 Å off the site. At a charge of +3, it has 2 O at 1.42 to 1.51 Å and 1 W at 2.00 Å, where O had 1 W at 1.93 Å, 1 Sr at 2.43 Å and 2 Ba at 2.76 to 2.81 Å (of which 2 Ba are now 3.18 to 4.06 Å away and 1 Sr is now 2.76 Å away), and lies 1.0 Å off the site, and 2 O atoms have moved 0.7 Å towards the defect's site.", "At a charge of +3 at least one starting structure didn't settle, or rearranged the whole cell, and is left out.", "In the study in r²SCAN, the last hole at a charge of +3 is bound hardly more deeply, if at all, than one that traps itself in the perfect crystal, which gains 0.81 eV with its self-interaction avoided. So it may belong or pass to the host, and that charge may not be stable. In such a compound of W, HSE06's gap may be too wide as well as too narrow, and the levels' depths err with it."], "on_the_method": {"known_error": "Only two deep acceptors' levels were checked, which were 0.06 and 0.13 eV deeper than measured."}}, "run_times": {"this_property": ["Our DFT code, r²SCAN single point (10 atoms, 4×4×4 k-mesh): 9 s on 4 vCPUs (AMD EPYC).", "Our DFT code, HSE06 single point with band energies (10 atoms, 3×3×3 k-mesh, bands at 5 k-points): 32 s on 16 vCPUs (AMD EPYC).", "Our DFT code, r²SCAN single point with band energies (10 atoms, 5×5×5 k-mesh, bands at 4 k-points): 13 s on 4 vCPUs (AMD EPYC).", "Our DFT code, r²SCAN DFPT Γ-point phonons, permittivity and Born charges with their ground state (10 atoms, 4×4×4 k-mesh, further k-points of its own for the field's response): 24 s on 16 vCPUs (AMD EPYC).", "pydefect, finite-size charge corrections, 22 runs: 2 to 3 s each on 4 vCPUs, summing to 47 s.", "Its runs, timed or not, include those on the perfect crystal, and the semilocal search for the defect's structures."]}}